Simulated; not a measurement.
{"formula": "CsAsOF4", "space_group": "P2_1/c", "property": "electric field gradients and quadrupole couplings", "method": {"name": "r²SCAN", "program": "dft", "known_error": "In our tests on 74 crystals, 83 quadrupole couplings of various elements lay typically 10% from the measured ones, and within 25% four times in five, though small ones can be far off."}, "notes": ["The gradients are for atoms at rest. Vzz is the tensor's principal value of largest size. A coupling is the size of eQVzz/h, for the isotope's tabulated quadrupole moment Q (Stone, IAEA, INDC(NDS)-0833, 2021). A site's number counts its element's sites in the structure's order.", "The remaining notes are on the crystal's structure and ground state.", "The gap of a halide in r²SCAN is typically 25 to 35% too narrow, by our tests."], "caution": "Some of these results are doubtful; see the notes after them.", "values": {"sites": {"Cs": {"Vzz_1e21_V_per_m2": -3.33, "asymmetry": 0.22, "isotope": "133Cs", "quadrupole_coupling_size_MHz": 0.276, "highest_NQR_line_MHz": 0.059}, "As": {"Vzz_1e21_V_per_m2": 5.92, "asymmetry": 0.38, "Vzz_axis": "towards a neighbouring F", "isotope": "75As", "quadrupole_coupling_size_MHz": 44.5, "highest_NQR_line_MHz": 22.8}, "O": {"Vzz_1e21_V_per_m2": -13.2, "asymmetry": 0.92, "isotope": "17O", "quadrupole_coupling_size_MHz": 8.15, "highest_NQR_line_MHz": 2.18}, "F1": {"Vzz_1e21_V_per_m2": 18.9, "asymmetry": 0.1}, "F2": {"Vzz_1e21_V_per_m2": 18.5, "asymmetry": 0.04}, "F3": {"Vzz_1e21_V_per_m2": 18.9, "asymmetry": 0.04}, "F4": {"Vzz_1e21_V_per_m2": 18.0, "asymmetry": 0.04}}}, "structure": {"cell": {"a": 5.179, "b": 6.489, "c": 14.145, "beta": 96.16}, "sites": [["Cs", "4e", 0.0984, 0.1216, 0.1558], ["As", "4e", 0.4662, 0.609, 0.0779], ["O", "4e", 0.2968, 0.0869, 0.5053], ["F", "4e", 0.2238, 0.6168, 0.1563], ["F", "4e", 0.3009, 0.685, 0.5159], ["F", "4e", 0.3543, 0.2022, 0.854], ["F", "4e", 0.376, 0.5764, 0.8426]], "relaxed_in": "r²SCAN", "starting_structure": "a calculated one from the Materials Project"}, "ground_state": {"method": "r²SCAN", "program": "dft", "energy_above_hull_meV_per_atom": 0, "magnetic_order": "none"}, "notes_on_the_results": {"notes": ["By Löwdin's projections, As's p orbital along the axis of Vzz holds 0.58 electrons, and the two across it 0.61 each on average. These counts move charge from anions to cations, so they compare only between sites with like neighbours, and to about 0.03 electron. In our tests an imbalance of under 0.2 electron followed the gradient poorly.", "Where the asymmetry is near 1, Vzz's sign and axis say little."]}, "run_times": {"this_property": ["r²SCAN single point with electric field gradients (28 atoms, 80 k-points): 16 s on 16 vCPUs (AMD EPYC).", "r²SCAN single point (28 atoms, 80 k-points): 24 s on 16 vCPUs (AMD EPYC).", "Together these used 11 vCPU-minutes."]}}